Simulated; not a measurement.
{"formula": "BaMgAl", "space_group": "Pnma", "property": "plasma frequency and Fermi velocity", "method": {"name": "r²SCAN", "program": "The DFT code and BoltzTraP2 26.3.1", "known_error": "In our tests on 28 metals, its plasma frequencies missed the measured ones by 13% in the median and were mostly too high, most of all in the magnets Fe and FeSn, at 1.7 and 2.6 times the measured."}, "notes": ["BoltzTraP2 interpolated the bands from 1664 irreducible k-points. The sums over the Fermi surface are at 300 K, without spin–orbit coupling. The plasma frequency is Drude's, unscreened. All electrons are taken to have one mean free path λ, which isn't calculated. Correlations that make electrons heavier are left out."], "structure": {"cell": {"a": 8.693, "b": 5.201, "c": 8.299}, "sites": [["Ba", "4c", 0.0016, 0.25, 0.1815], ["Mg", "4c", 0.1569, 0.25, 0.5809], ["Al", "4c", 0.3134, 0.25, 0.8997]], "relaxed_in": "r²SCAN", "starting_structure": "a calculated one from the Alexandria database"}, "values": {"plasma_frequency_eV": 2.85, "rms_fermi_velocity_1e5_m_per_s": 3.12, "resistivity_times_mean_free_path_1e-16_ohm_m2": 21.1, "lowest_plasma_frequency_eV": 2.61, "highest_plasma_frequency_eV": 2.97, "resistivity_times_mean_free_path_along_best_axis_1e-16_ohm_m2": 18.6, "resistivity_times_mean_free_path_along_worst_axis_1e-16_ohm_m2": 25.3}, "ground_state": {"method": "r²SCAN", "program": "dft", "energy_above_hull_meV_per_atom": 65, "magnetic_order": "none"}, "notes_on_the_results": {"notes": ["The plasma frequency is 2.97 eV along a, 2.96 along b and 2.61 along c, with a root mean square of 2.85. On their own k-mesh, these sums have 1.00 states per eV and atom at the Fermi level.", "The resistivity times λ is 18.6 × 10⁻¹⁶ Ω m² along a, 20.5 along b and 25.3 along c, with a harmonic mean of 21.1."]}, "run_times": {"this_property": ["r²SCAN single point with band energies, 9 runs (12 atoms, 128 k-points): from 7 s (bands at 48 k-points) to 40 s (bands at 320 k-points) on 16 vCPUs, summing to 3.4 min.", "BoltzTraP2, band interpolation and Boltzmann transport, 5 runs (12 atoms, 8 bands): from 3 s (48 irreducible k-points) to 18 s (1,664 irreducible k-points) on 4 vCPUs (AMD EPYC), summing to 33 s.", "Together these used 56 vCPU-minutes."]}}